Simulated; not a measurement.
{"formula": "Ba5P4", "space_group": "Pnma", "property": "electric field gradients and quadrupole couplings", "method": {"name": "r²SCAN+rVV10", "program": "dft", "known_error": "In our tests on 74 crystals, 83 quadrupole couplings of various elements lay typically 10% from the measured ones, and within 25% four times in five, though small ones can be far off."}, "notes": ["The gradients are for atoms at rest. Vzz is the tensor's principal value of largest size. A coupling is the size of eQVzz/h, for the isotope's tabulated quadrupole moment Q (Stone, IAEA, INDC(NDS)-0833, 2021). A site's number counts its element's sites in the structure's order.", "The remaining notes are on the crystal's structure and ground state.", "The gap in r²SCAN+rVV10 is typically 20 to 30% too narrow, by our tests."], "structure": {"cell": {"a": 8.346, "b": 16.501, "c": 8.432}, "sites": [["Ba", "4c", 0.2398, 0.25, 0.0075], ["Ba", "8d", 0.0618, 0.1012, 0.6721], ["Ba", "8d", 0.0991, 0.6041, 0.844], ["P", "4c", 0.1366, 0.25, 0.4154], ["P", "4c", 0.332, 0.25, 0.6071], ["P", "8d", 0.2416, 0.0521, 0.0139]], "relaxed_in": "r²SCAN+rVV10", "starting_structure": "a measured one from the Crystallography Open Database"}, "values": {"sites": {"Ba1": {"Vzz_1e21_V_per_m2": -12.5, "asymmetry": 0.14, "Vzz_axis": "along b (towards a neighbouring P)", "isotope": "137Ba", "quadrupole_coupling_size_MHz": 71.1, "highest_NQR_line_MHz": 35.7}, "Ba2": {"Vzz_1e21_V_per_m2": -12.7, "asymmetry": 0.23, "Vzz_axis": "at 16° to its shortest bond (to P)", "isotope": "137Ba", "quadrupole_coupling_size_MHz": 72.6, "highest_NQR_line_MHz": 36.6}, "Ba3": {"Vzz_1e21_V_per_m2": -13.3, "asymmetry": 0.1, "Vzz_axis": "at 84° to its shortest bond (to P)", "isotope": "137Ba", "quadrupole_coupling_size_MHz": 75.7, "highest_NQR_line_MHz": 37.9}, "P1": {"Vzz_1e21_V_per_m2": 11.4, "asymmetry": 0.05}, "P2": {"Vzz_1e21_V_per_m2": 11.1, "asymmetry": 0.04}, "P3": {"Vzz_1e21_V_per_m2": 0.98, "asymmetry": 0.69}}}, "ground_state": {"method": "r²SCAN+rVV10", "program": "dft", "energy_above_hull_meV_per_atom": 0, "magnetic_order": "none"}, "run_times": {"this_property": ["r²SCAN+rVV10 single point with electric field gradients (36 atoms, 48 k-points): 30 s on 16 vCPUs (AMD EPYC)."]}}